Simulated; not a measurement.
{"formula": "Pd8AuGe2", "space_group": "Immm", "property": "orbital make-up of the electronic states", "method": {"name": "r²SCAN, with Löwdin's projections of the states", "program": "our DFT code", "known_error": "In our tests on 61 crystals, our DFT code and VASP agreed within 0.05 eV on a centre and 1 point on a share nine times in ten, but another choice of orbitals often changes a share by 10 to 60% of itself, and typically moves a centre by 0.1 eV, or by 0.3 for an early metal's d and 0.7 for a metal's p."}, "notes": ["Our DFT code projects the states on free atoms' orbitals, made orthogonal by Löwdin's method, and our own script averages over energy, so counts and shares are approximate.", "A shell's centre is the mean energy of the middle 80% of its filled states, over all its element's atoms, and its marks are the means around their 10% and 90% points. Its count includes its share of the bonds, so a formally empty shell has one too.", "Energies are from the Fermi level, and states are counted down to −12 eV, or −17 for Ge 4s and Ge 4p. A shell may have gaps between its marks, so its centre is a mean and needn't be a level. Weight in a distant band can pull a mark far out, and the centre too.", "Densities of states are of both spins, and are converged to about 5%, except beside narrow peaks and in dips. Those at the Fermi level are averaged over about 0.1 eV, so beside a steep edge they take in its tail.", "The rest of the states lies in shells that aren't named, such as most elements' outer s, or in no orbital, as between the atoms. Most metals' empty p shells aren't projected on, so their neighbours' counts and shares take in part of that weight.", "These states are calculated without spin–orbit coupling, which would split Au 5d."], "values": {"filled_shells": {"Pd 4d": {"electrons_per_atom": 9.3, "centre_eV": -2.73, "lower_mark_eV": -5.0, "upper_mark_eV": -0.9}, "Au 5d": {"electrons_per_atom": 9.7, "centre_eV": -4.19, "lower_mark_eV": -5.6, "upper_mark_eV": -1.4}, "Ge 4s": {"electrons_per_atom": 1.4, "centre_eV": -9.4, "lower_mark_eV": -10.5, "upper_mark_eV": -2.8}, "Ge 4p": {"electrons_per_atom": 2.6, "centre_eV": -4.31, "lower_mark_eV": -6.0, "upper_mark_eV": -1.1}}, "states_at_the_fermi_level_per_eV_per_atom": 0.4, "mean_states_per_eV_per_atom_in_ranges_from_the_fermi_level": {"−1.5 to 0 eV": 1.2, "−0.3 to 0 eV": 0.41, "0 to 0.3 eV": 0.39, "0 to 1.5 eV": 0.33}, "shares_at_the_fermi_level_percent": {"Pd 4d": 57, "Ge 4p": 17, "Au 5d": 5, "Ge 4s": 4, "the rest": 17}, "states_at_the_fermi_level_per_eV_per_atom_of_its_element": {"Pd 4d": 0.31, "Au 5d": 0.24, "Ge 4s": 0.095, "Ge 4p": 0.38}}, "structure": {"cell": {"a": 4.01, "b": 7.007, "c": 12.05}, "sites": [["Pd", "4g", 0, 0.3043, 0], ["Pd", "4i", 0, 0, 0.1525], ["Pd", "8l", 0, 0.2205, 0.337], ["Au", "2b", 0, 0.5, 0.5], ["Ge", "4j", 0.5, 0, 0.3142]], "relaxed_in": "r²SCAN", "starting_structure": "a calculated one from the Alexandria database"}, "ground_state": {"method": "r²SCAN", "program": "our DFT code", "energy_above_hull_meV_per_atom": 27, "magnetic_order": "none"}, "notes_on_the_results": {"notes": ["Within 1.5 eV of the Fermi level the density of states, per eV and atom and averaged over about 0.1 eV, is highest (1.82) at the lower end of that range. Within 1.5 eV of the Fermi level it is lowest (0.28) at +0.65 eV."]}, "run_times": {"this_property": ["Our DFT code, r²SCAN single point with density of states (11 atoms, 9×9×9 k-mesh, 17×17×17 k-mesh for the density of states): 1.8 min on 16 vCPUs (Intel Xeon)."]}}